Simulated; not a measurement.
{"formula": "SrRu2O8", "space_group": "R-3", "property": "surface energy and work function", "of": {"face": "(0 1 -1 2)", "termination": "O, with O at 0.60 Å, Ru at 1.28 Å, O at 1.96 Å, O at 2.47 Å and Sr at 4.22 Å beneath it as cut"}, "method": {"name": "r²SCAN on a slab", "program": "dft", "known_error": "In our r²SCAN tests on four faces of Fe and Ni, work functions were 0.25 to 1.0 eV too low, and Fe's mean surface energy matched measurement; other magnets' are untested."}, "notes": ["The slab was started in the crystal's magnetic order, and no other was tried at the face.", "The surface stress is rough: in our test on one face of a metal, it went from 0.8 to 1.9 N/m with the mesh and the thickness.", "The moments are sizes, for each element's outermost atoms, however deep those lie. Each is within a sphere whose radius is about 0.4 of its atom's shortest bond, so a change in that bond at the face changes the value by that alone.", "The cut isn't flat, but goes round some atoms.", "The cut breaks 9.9 Sr–O (2.61 Å) bonds per nm², for the two new faces together.", "The slab is bare and stoichiometric. A learned potential (PET-OMat) chose its cut and starting positions, from which r²SCAN relaxed it. A reconstruction may have been missed, and no other thickness was tried.", "The remaining notes are on the crystal's structure and ground state.", "Without a U, r²SCAN can turn an insulating oxide or halide with moments into a metal.", "r²SCAN can give a metal moments that are too large, or that the real one lacks, and can choose the wrong order."], "caution": "Some of these results are doubtful; see the notes after them.", "values": {"surface_energy_J_per_m2": 0.32, "work_function_eV": 6.19, "tensile_surface_stress_averaged_over_directions_N_per_m": -0.1, "outer_atoms_move_out_from_slab_middle_A": {"O": -0.25}, "moment_within_spheres_of_topmost_atoms_μB": {"Ru": 0.22}, "their_moment_within_spheres_in_the_crystal_μB": {"Ru": 0.4}}, "structure": {"cell": {"a": 6.955, "c": 12.511}, "sites": [["Sr", "3a", 0, 0, 0], ["Ru", "6c", 0, 0, 0.3394], ["O", "6c", 0, 0, 0.202], ["O", "18f", 0.0586, 0.2556, 0.6119]], "relaxed_in": "r²SCAN", "starting_structure": "a calculated one from the Alexandria database", "slab": {"atoms": 132, "thickness_A": 13.0, "surface_cell": {"a": 13.51, "b": 13.51, "gamma": 62.0}}}, "ground_state": {"method": "r²SCAN", "program": "dft", "energy_above_hull_meV_per_atom": 84, "magnetic_order": "ferromagnetic"}, "notes_on_the_results": {"notes": ["Relaxing moves O atoms by up to 1.5 Å, so the values are of a face that has rearranged, and may no longer end as it was cut.", "The atoms of so soft a crystal can stay where the learned potential left them, with forces under the limit, so the outer atoms' moves are unsure.", "The remaining notes are on the crystal's structure and ground state.", "The crystal's relaxation began in space group C2/c with 22 atoms in the primitive cell, and didn't keep that symmetry, though it ended within 0.03 Å of some that it had lacked.", "The ground state leaves out spin–orbit coupling, which is strong on Ru, and can change or remove the moments, and with them the order and any gap."]}, "run_times": {"this_property": ["The learned potential PET-OMat, first guess at the structure, which DFT may not use (44 atoms): 14 s on 4 vCPUs (AMD EPYC).", "The learned potential PET-OMat, screening and relaxations of candidate slabs, 6 runs: from 9 s (at most 96 atoms) to 9.8 min (at most 171 atoms, 5 faces) on 16 vCPUs, summing to 24 min.", "r²SCAN relaxation in a fixed cell, 3 runs (spin-polarised, cell with vacuum): from 3.2 min (44 atoms, 28 k-points, 6 steps) to 23 min (132 atoms, 9 k-points, 18 steps) on 16 vCPUs (AMD EPYC), summing to 32 min.", "r²SCAN single point, 6 runs (spin-polarised): from 2.5 min (44 atoms, 240 k-points) to 8.1 min (132 atoms, 20 k-points, cell with vacuum) on 16 vCPUs (AMD EPYC), summing to 27 min.", "Together these used 22 vCPU-hours.", "These runs were for 3 cuts of its faces together."]}}